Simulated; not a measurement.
{"formula": "Hf3NbIn2", "space_group": "Cmmm", "property": "relaxed structure and formation energy", "method": {"name": "r²SCAN", "program": "dft", "known_error": "On alloys and other crystals with few anions or none in our tests, it missed measured formation enthalpies by 0.05 eV per atom and volumes by 1.5% on average. Its competing phases and elements may have used any of our builds. Put on one zero, their energies agreed within 0.13 meV per atom in nine of ten, but about one magnetic run in fifty ended in another state."}, "notes": ["A learned potential took the relaxation's first steps, and DFT finished it. No distortion of lower symmetry was looked for, except any that an order of spins or orbitals brings, so the crystal may be unstable against one.", "The values with spin–orbit coupling rest on a further run, with no atom moved. All the others leave it out.", "The hull is built from a list of measured and predicted phases of these elements, in the same method. Most of those were relaxed by a learned potential and then loosely by DFT, which in a few left the potential's cell as it was.", "In our tests the cohesive energies of 22 transition metals missed by 0.4 eV per atom on average, and a compound carries its elements' errors in proportion.", "The states at the Fermi level are averaged over about 0.1 eV.", "A label such as Hf1 counts that element's sites, in the structure's order.", "The formation energy is relative to hcp Hf, bcc Nb and tetragonal In.", "Our list of phases has no other structure of this formula, so none was compared."], "structure": {"cell": {"a": 4.571, "b": 14.169, "c": 3.872}, "sites": [["Hf", "2a", 0, 0, 0], ["Hf", "4i", 0, 0.3356, 0], ["Nb", "2c", 0.5, 0, 0.5], ["In", "4j", 0, 0.1599, 0.5]], "relaxed_in": "r²SCAN", "before_relaxation": {"source": "a calculated one from the Alexandria database", "space_group": "Cmmm", "cell": {"a": 4.589, "b": 14.171, "c": 3.899}, "sites": [["Hf", "2a", 0, 0, 0], ["Hf", "4i", 0, 0.3363, 0], ["Nb", "2c", 0.5, 0, 0.5], ["In", "4j", 0, 0.1605, 0.5]]}}, "values": {"formation_energy_eV_per_atom": -0.215, "energy_above_hull_meV_per_atom": 0, "cohesive_energy_eV_per_atom": 5.27, "band_gap_eV": 0.0, "states_at_fermi_level_per_eV_per_atom": 0.69, "unenhanced_sommerfeld_coefficient_mJ_per_K2_per_mol_of_atoms": 1.62, "density_g_per_cm3": 11.36, "volume_Å3_per_atom": 20.9, "magnetic_order": "none", "formation_energy_with_spin_orbit_eV_per_atom": -0.219, "band_gap_with_spin_orbit_eV": 0.0, "states_at_fermi_level_with_spin_orbit_per_eV_per_atom": 0.69, "dimensions_of_bonding": 3, "is_polar": false, "nearest_neighbours_Å": {"Hf–In": 2.98, "Hf–Nb": 3.0}, "neighbours": {"Hf1": "4 In at 2.98 Å, 4 Nb at 3.00 Å and 4 Hf at 3.26 Å [cuboctahedron]", "Hf2": "6 In (4 at 3.00 and 2 at 3.15 Å), 2 Nb at 3.03 Å and 4 Hf (2 at 3.26 and 2 at 3.33 Å) [cuboctahedron]", "Nb": "8 Hf (4 at 3.00 and 4 at 3.03 Å) and 4 In at 3.22 Å [cuboctahedron]", "In": "8 Hf (2 at 2.98, 4 at 3.00 and 2 at 3.15 Å), 2 Nb at 3.22 Å and 2 In at 3.43 Å"}, "shortest_distances_of_other_pairs_Å": {"Nb–Nb": 3.87}, "lowest_mixture_of_other_formulas": [{"formula": "Hf2NbIn", "space_group": "P4/mmm", "share_of_atoms": 0.667, "formation_energy_eV_per_atom": -0.183, "structure_is_from": "OQMD"}, {"formula": "HfIn", "space_group": "P4/mmm", "share_of_atoms": 0.333, "formation_energy_eV_per_atom": -0.257, "structure_is_by_analogy": true}], "energy_above_that_mixture_meV_per_atom": -8}, "notes_on_the_results": {"notes": ["The relaxed crystal is itself among the listed phases, one from Alexandria.", "No lower state came from starting with parallel or opposed spins."]}, "run_times": {"relaxation_and_ground_state": ["The learned potential PET-MAD, first guess at the structure, which DFT may not use (6 atoms): 17 s on 4 vCPUs (AMD EPYC).", "r²SCAN single point, 13 runs: from 9 s (6 atoms, 288 k-points, light settings) to 35 s (12 atoms, 140 k-points, spin-polarised, light settings) on 4 vCPUs (AMD EPYC), summing to 4.2 min.", "r²SCAN relaxation (6 atoms, 288 k-points, 5 steps): 22 s on 4 vCPUs (AMD EPYC).", "r²SCAN single point with band energies (6 atoms, 336 k-points, bands at 302 k-points): 10 s on 16 vCPUs (AMD EPYC).", "r²SCAN single point with density of states (6 atoms, 160 k-points, 1,280-point k-mesh for the density of states): 18 s on 4 vCPUs (AMD EPYC).", "r²SCAN+SOC single point with density of states (6 atoms, 160 k-points, 1,280-point k-mesh for the density of states): 25 s on 16 vCPUs (AMD EPYC).", "Together these used 30 vCPU-minutes."]}}